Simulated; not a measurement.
{"formula": "Li2RhGa", "space_group": "F-43m", "property": "relaxed structure and formation energy", "method": {"name": "r²SCAN", "program": "dft", "known_error": "On alloys and other crystals with few anions or none in our tests, it missed measured formation enthalpies by 0.05 eV per atom and volumes by 1.5% on average. Its competing phases and elements may have used one too. Put on one zero, their energies agreed within 0.13 meV per atom in nine of ten, but about one magnetic run in fifty ended in another state."}, "notes": ["A learned potential took the relaxation's first steps, and DFT finished it. No distortion of lower symmetry was looked for, except any that an order of spins or orbitals brings, so the crystal may be unstable against one.", "The hull is built from a list of measured and predicted phases of these elements, in the same method. Most of those were relaxed by a learned potential and then loosely by DFT, which in a few left the potential's cell as it was.", "In our tests the cohesive energies of 22 transition metals missed by 0.4 eV per atom on average, and a compound carries its elements' errors in proportion.", "The states at the Fermi level are averaged over about 0.1 eV.", "A label such as Li1 counts that element's sites, in the structure's order.", "The formation energy is relative to bcc Li, fcc Rh and α-Ga.", "Our list of phases has no other structure of this formula, so none was compared."], "structure": {"cell": {"a": 5.942}, "sites": [["Li", "4a", 0, 0, 0], ["Li", "4c", 0.25, 0.25, 0.25], ["Rh", "4b", 0.5, 0.5, 0.5], ["Ga", "4d", 0.75, 0.75, 0.75]], "relaxed_in": "r²SCAN", "before_relaxation": {"source": "a measured one from the Crystallography Open Database", "space_group": "F-43m", "cell": {"a": 6.032}, "sites": [["Li", "4a", 0, 0, 0], ["Li", "4c", 0.25, 0.25, 0.25], ["Rh", "4b", 0.5, 0.5, 0.5], ["Ga", "4d", 0.75, 0.75, 0.75]]}}, "values": {"formation_energy_eV_per_atom": -0.491, "energy_above_hull_meV_per_atom": 0, "cohesive_energy_eV_per_atom": 3.35, "band_gap_eV": 0.0, "states_at_fermi_level_per_eV_per_atom": 0.31, "unenhanced_sommerfeld_coefficient_mJ_per_K2_per_mol_of_atoms": 0.73, "density_g_per_cm3": 5.91, "volume_Å3_per_atom": 13.11, "magnetic_order": "none", "dimensions_of_bonding": 3, "is_polar": false, "nearest_neighbours_Å": {"Li–Ga": 2.57, "Li–Li": 2.57, "Li–Rh": 2.57}, "neighbours": {"Li1": "4 Li at 2.57 Å, 4 Ga at 2.57 Å and 6 Rh at 2.97 Å", "Li2": "4 Li at 2.57 Å, 4 Rh at 2.57 Å and 6 Ga at 2.97 Å", "Rh": "10 Li (4 at 2.57 and 6 at 2.97 Å) and 4 Ga at 2.57 Å", "Ga": "10 Li (4 at 2.57 and 6 at 2.97 Å) and 4 Rh at 2.57 Å"}, "lowest_mixture_of_other_formulas": [{"formula": "LiRhGa", "space_group": "Pnma", "share_of_atoms": 0.75, "formation_energy_eV_per_atom": -0.595, "structure_is_by_analogy": true}, {"formula": "Li", "share_of_atoms": 0.25}], "energy_above_that_mixture_meV_per_atom": -45}, "measured": ["Measured at an unlisted temperature: a = 6.032 Å (Czybulka et al., Journal of the Less-Common Metals 161, 303, 1990; COD 1527266). The relaxed volume is 4.4% smaller.", "Measured: volume 13.72 Å³/atom (diffraction)."], "notes_on_the_results": {"notes": ["The relaxed crystal is itself among the listed phases, one from the Materials Project, and the Materials Project or the COD lists a sample in its space group.", "No lower state came from starting with parallel or opposed spins."]}, "run_times": {"relaxation_and_ground_state": ["r²SCAN single point, 7 runs: from 5 s (4 atoms, 9×9×9 k-mesh, light settings) to 33 s (8 atoms, 432 k-points, spin-polarised, light settings) on 4 vCPUs, summing to 73 s.", "r²SCAN relaxation, 2 runs (4 atoms): 7 s (9×9×9 k-mesh, 4 steps) and 16 s (16×16×16 k-mesh, 5 steps) on 4 vCPUs (AMD EPYC).", "r²SCAN single point with band energies (4 atoms, 1,024 k-points, bands at 145 k-points): 9 s on 4 vCPUs (AMD EPYC).", "Together these used 7.0 vCPU-minutes."]}}